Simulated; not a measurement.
{"formula": "Sr3Pd2Sn4", "space_group": "C2/m", "property": "surface energy and work function", "of": {"face": "(2 0 -1)", "termination": "half a plane of Sr, with Pd at 0.43 Å beneath it as cut"}, "method": {"name": "r²SCAN on a slab", "program": "dft"}, "notes": ["The cut leaves half of one plane on each side, and a face that ends in a whole plane can have very different values.", "The cut breaks 13.8 Sr–Pd (3.36 to 3.43 Å), 13.8 Sr–Sn (3.20 to 3.54 Å), 4.6 Pd–Sn (2.73 Å) and 2.3 Sr–Sr (4.04 Å) bonds per nm², for the two new faces together.", "The slab is bare and stoichiometric. A learned potential (PET-OMat) chose its cut and starting positions, from which r²SCAN relaxed it.", "The values leave out spin–orbit coupling."], "caution": "Some of these results are doubtful; see the notes after them.", "values": {"surface_energy_J_per_m2": null, "work_function_eV": null}, "structure": {"cell": {"a": 11.629, "b": 4.819, "c": 9.379, "beta": 111.91}, "sites": [["Sr", "2a", 0, 0, 0], ["Sr", "4i", 0.3217, 0, 0.3696], ["Pd", "4i", 0.4043, 0, 0.7315], ["Sn", "4i", 0.0216, 0, 0.35], ["Sn", "4i", 0.2598, 0, 0.9031]], "relaxed_in": "r²SCAN", "starting_structure": "a calculated one from the Alexandria database", "slab": {"atoms": 54, "thickness_A": 16.9, "surface_cell": {"a": 4.82, "b": 18.01, "gamma": 90.0}}}, "ground_state": {"method": "r²SCAN", "program": "dft", "energy_above_hull_meV_per_atom": 37, "magnetic_order": "none"}, "notes_on_the_results": {"notes": ["More than 3.5 Å below the face, neighbouring atoms move 0.5 Å against each other as the slab relaxes, so it may no longer be a piece of this crystal. So its figures are unreliable, and none is given as a value."], "on_the_method": {"known_error": "None applies, since it gives no value."}}, "run_times": {"this_property": ["The learned potential PET-OMat, first guess at the structure, which DFT may not use (9 atoms): 12 s on 4 vCPUs (Intel Xeon).", "The learned potential PET-OMat, screening and relaxations of candidate slabs, 3 runs (at most 112 atoms): from 47 s (1 face) to 5.4 min (15 faces) on 16 vCPUs (AMD EPYC), summing to 7.7 min.", "r²SCAN relaxation in a fixed cell, 5 runs (cell with vacuum): from 26 s (18 atoms, 64 k-points, 5 steps) to 90 s (54 atoms, 16 k-points, 7 steps) on 16 vCPUs, summing to 5.0 min.", "r²SCAN single point, 9 runs: from 24 s (18 atoms, 144 k-points, cell with vacuum) to 3.2 min (54 atoms, 36 k-points, cell with vacuum) on 16 vCPUs, summing to 10 min.", "Together these used 6.1 vCPU-hours.", "These runs were for 5 cuts of its faces together."]}}